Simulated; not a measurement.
{"formula": "Rb3PdF5", "space_group": "P4/mbm", "property": "relaxed structure and formation energy", "method": {"name": "r²SCAN", "program": "dft", "known_error": "On oxides and halides in our tests, it missed measured formation enthalpies by 0.07 eV per atom and volumes by 1% on average. Its competing phases and elements may have used one too. Put on one zero, their energies agreed within 0.13 meV per atom in nine of ten, but about one magnetic run in fifty ended in another state."}, "notes": ["A learned potential took the relaxation's first steps, and DFT finished it. No distortion of lower symmetry was looked for, except any that an order of spins or orbitals brings, so the crystal may be unstable against one.", "The hull is built from a list of measured and predicted phases of these elements, in the same method. Most of those were relaxed by a learned potential and then loosely by DFT, which in a few left the potential's cell as it was.", "In our tests the cohesive energies of 22 transition metals missed by 0.4 eV per atom on average, and a compound carries its elements' errors in proportion.", "A label such as Rb1 counts that element's sites, in the structure's order.", "The formation energy is relative to bcc Rb, fcc Pd (ferromagnetic in r²SCAN, unlike the real metal; the moments lower it by about 10 meV per atom) and F₂ molecules.", "Our list of phases has no other structure of this formula, so none was compared.", "In our tests on compounds of Rh, Ir, Pd, Pt or Au with oxygen or a halogen, the gap in r²SCAN was typically 30 to 50% narrower than HSE06's, which may itself be too wide."], "values": {"formation_energy_eV_per_atom": -2.479, "energy_above_hull_meV_per_atom": 8, "cohesive_energy_eV_per_atom": 3.67, "band_gap_eV": 2.8, "gap_is_direct": true, "least_direct_gap_eV": 2.8, "density_g_per_cm3": 4.32, "volume_Å3_per_atom": 19.56, "magnetic_order": "none", "dimensions_of_bonding": 3, "is_polar": false, "nearest_neighbours_Å": {"Pd–F": 1.96, "Rb–F": 2.74}, "neighbours": {"Rb1": "10 F (8 at 3.19 and 2 at 3.21 Å)", "Rb2": "8 F (4 at 2.74 and 4 at 2.95 Å)", "Pd": "4 F at 1.96 Å [PdF₄ square]", "F1": "6 Rb (4 at 2.74 and 2 at 3.21 Å)", "F2": "1 Pd at 1.96 Å and 5 Rb (1 at 2.74, 2 at 2.95 and 2 at 3.19 Å)"}, "shortest_distances_of_other_pairs_Å": {"Rb–Rb": 3.61, "Rb–Pd": 3.68}, "lowest_mixture_of_other_formulas": [{"formula": "Rb2PdF4", "space_group": "P4/mmm", "share_of_atoms": 0.778, "formation_energy_eV_per_atom": -2.378, "structure_is_from": "OQMD"}, {"formula": "RbF", "space_group": "Fm-3m", "share_of_atoms": 0.222, "formation_energy_eV_per_atom": -2.87, "structure_is_from": "the Materials Project"}], "energy_above_that_mixture_meV_per_atom": 8}, "structure": {"cell": {"a": 7.404, "c": 6.423}, "sites": [["Rb", "2a", 0, 0, 0], ["Rb", "4h", 0.1724, 0.6724, 0.5], ["Pd", "2d", 0, 0.5, 0], ["F", "2b", 0, 0, 0.5], ["F", "8k", 0.3652, 0.8652, 0.2119]], "relaxed_in": "r²SCAN", "before_relaxation": {"source": "a calculated one from the Materials Project", "space_group": "P4/mbm", "cell": {"a": 7.423, "c": 6.392}, "sites": [["Rb", "2a", 0, 0, 0], ["Rb", "4h", 0.1727, 0.6727, 0.5], ["Pd", "2d", 0, 0.5, 0], ["F", "2b", 0, 0, 0.5], ["F", "8k", 0.3655, 0.8655, 0.2133]]}}, "notes_on_the_results": {"notes": ["The relaxed crystal is itself among the listed phases, one from the Materials Project, and the Materials Project or the COD lists a sample in its space group.", "No moments survive from a start with parallel spins.", "The band gap is direct, at a point near k = (0.3, 0.3, 0.5). The valence bands are as high at A, to within 0.01 eV. The conduction bands are as low at R, to within 0.01 eV. Here k is in the reciprocal axes of the conventional cell."]}, "run_times": {"relaxation_and_ground_state": ["r²SCAN single point, 2 runs (18 atoms): 17 s (108 k-points) and 19 s (36 k-points, spin-polarised) on 4 vCPUs (AMD EPYC).", "r²SCAN relaxation (18 atoms, 36 k-points, 4 steps): 13 s on 4 vCPUs (AMD EPYC).", "r²SCAN single point with band energies (18 atoms, 36 k-points, bands at 36 k-points): 7 s on 16 vCPUs (AMD EPYC).", "r²SCAN single point with band energies (18 atoms, 36 k-points, bands at 24 k-points): 16 s on 4 vCPUs (AMD EPYC).", "Together these used 6.2 vCPU-minutes."]}}